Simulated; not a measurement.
{"formula": "Ca3Pd2In3Ge", "space_group": "P-62m", "property": "optical response and colour of a metal", "method": {"name": "r²SCAN", "program": "dft", "known_error": "In our tests on 21 metals, its reflectance near 633 nm missed the measured one by 4 percentage points in the median, but by 19 to 28 in copper, TiN and AuAl₂, and in an earlier test by 38 in VN."}, "notes": ["The spectrum is that of independent particles, without local fields or spin–orbit coupling. The free electrons' damping isn't calculated, but taken as 0.1 eV. The transitions between bands are smeared by 0.1 eV, and their lifetimes, which would smooth peaks and dips, are left out.", "A reflectance is a flat surface's at normal incidence, and the colour is that of its mirror reflection in daylight. They and ε are means over polarisations. The film is free-standing and has that mean ε, and the sunlight is AM1.5G. The sphere is far smaller than the wavelength, and a value for a range is a mean over photon energy. The dip is the lowest clear local minimum from 390 to 750 nm, and its place is only rough.", "The lowest plasmon is taken as the first energy at which ε₁ rises through zero with an ε₂ under 2, or under 5 if that zero is sharp. The strongest peak of energy loss can lie far higher. Over 8 eV ε₁ often grazes zero, so the plasmon can be many eV wide, and another zero could have counted. Its energy hasn't been tested against measurement."], "structure": {"cell": {"a": 7.649, "c": 4.101}, "sites": [["Ca", "3f", 0.4036, 0, 0], ["Pd", "2d", "1/3", "2/3", 0.5], ["In", "3g", 0.7333, 0, 0.5], ["Ge", "1a", 0, 0, 0]], "relaxed_in": "r²SCAN", "starting_structure": "a calculated one from the Open Quantum Materials Database"}, "values": {"unscreened_plasma_energy_of_free_electrons_eV": 3.59, "least_unscreened_plasma_energy_over_polarisations_eV": 3.51, "polarisation_of_plasmon_and_onset": "none, as they are those of the mean ε", "lowest_plasmon_eV": 11.54, "interband_onset_eV": null, "reflectance_percent": {"450 nm": 56, "550 nm": 58, "633 nm": 54, "650 nm": 55}, "permittivity_at_633_nm": {"ε1": 1.5, "ε2": 19}, "dip_in_reflectance": {"wavelength_nm": 610, "reflectance_percent": 53}, "interband_ε2": {"0.5 eV": 71, "0.75 eV": 52, "1 eV": 28, "1.25 eV": 25, "1.5 eV": 24, "2 eV": 20, "3 eV": 12, "5 eV": 4.3}, "colour_CIELAB": {"L*": 80, "a*": -4, "b*": -1, "C*": 4}, "sunlight_absorbed_by_an_opaque_piece_percent": 40, "daylight_through_a_10_nm_film_percent": 20, "width_of_hyperbolic_range_eV": 0.0, "absorption_of_a_small_sphere_in_water_um2_per_um3": {"400 to 700 nm": 16, "700 to 1350 nm": 5.1}, "mean_interband_ε2_from_800_to_2500_nm": 39}, "ground_state": {"method": "r²SCAN", "program": "dft", "energy_above_hull_meV_per_atom": 89, "magnetic_order": "none"}, "notes_on_the_results": {"notes": ["The free electrons' plasma energy is 3.59 eV (3.5 across c and 3.7 along c). The mean ε₁ first rises through zero at 0.41 eV, but with an ε₂ of 66 that is too damped to count as a plasmon. The lowest zero that is sharp, or has little loss, is the plasmon at 11.54 eV.", "Up to 8 eV, the mean ε₂ of the transitions between bands has a local peak of 81 at 0.6 eV. It is already over 1 at 0.3 eV, the lowest energy that is looked at, so no onset is given. A clear window, in which it stays under 1 just above the plasmon, is looked for only where the plasmon lies under 5 eV.", "At 633 nm, by axis, ε is −3.3 + 14i across c and 11 + 30i along c. Depending on the polarisation, it reflects 53% across c and 56% along c, a contrast of 3 points.", "The absorption of a small sphere of it in water has no strong, clear peak between 0.5 and 5 eV, but rises to 124 μm² per μm³ by 5 eV. The sphere's plasmon needs ε₁ near −3.5 and a small ε₂.", "From 0.81 eV to 2.14 eV, ε₁ is negative for one polarisation and positive for another, and that is the widest of several such stretches. But to count as hyperbolic it has to be larger in size than ε₂ in both, and no such range is 0.05 eV wide. Within that stretch it comes nearest at 1.04 eV, where ε is −16 + 33i across c and 9.3 + 19i along c."]}, "run_times": {"this_property": ["r²SCAN single point with independent-particle optics (9 atoms, 396 k-points, 145 bands, k·p interpolation between the k-points): 82 s on 4 vCPUs (AMD EPYC)."]}}